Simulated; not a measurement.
{"material": "amorphous SiO₂/largely crystalline HfO₂ with an oxide layer of 50% In and 50% Zr", "family": "dipole layers between amorphous silica and largely crystalline hafnia", "design": {"dopant": "Zr", "codopant": "In", "share": 50}, "added_cations_1e14_per_cm2": {"In": 3.63, "Zr": 3.63}, "method": "Learned potentials made this structure. NEP89 quenched the two films, and PET-MAD relaxed them, and then, with every mass set to 25 u, melted the middle of the stack at 5000 K, held it at 3200 K for 4.5 ps, cooled it to 1400 K in 9 ps and then to 100 K, and relaxed it. r²SCAN at 500 eV (PAW, Γ point, dipole correction) then relaxed it for up to 12 steps, towards 0.12 eV/Å. Atoms tagged 0 stayed where the potentials put them, and those tagged 2 moved as one body. The undoped stacks' and crystalline oxides' values were calculated beforehand in the DFT code, with the same PAW files. A threshold shift is the vacuum step of a blank, which is the same stack with a layer of HfO₂, less this stack's.", "check_against_measurements": "This method missed its check: for six elements, differences between mean shifts were 0.32 V off, where 0.25 was allowed and predicting no change gives 0.44. That supports a large change's direction, and not its size. The other quantities are unchecked. No measured shift was compared for In. No measured shift was compared for Zr.", "limits": "There is no silicon channel, gate metal or fixed charge, and the layer was put at the interface by hand. The potentials have no explicit long-range electrostatics. PET-MAD's energies favour large dipoles more than r²SCAN's do, so it probably exaggerates differences between layers. The slab's free faces can set its gap. The melt's height is fixed by an assumed volume for each oxide, which the added thickness mostly repeats.", "note": "This is one small glass. Its step scatters from glass to glass by 0.6 to 1.2 V, depending on the layer, so only the mean of many is a prediction. A state's shares are as the DFT code divides it among the atoms, and another division would give other shares.", "zero_of_the_shifts": "The blank only adds HfO₂ to HfO₂, which should shift nothing, yet its vacuum step lies 0.26 ± 0.05 V from that of the stack with no layer, for an unknown cause. So the zero of these shifts is unsure by about that much, and those from the blank were mostly more negative than the measured ones. This layer's mean shift is negative from the blank and positive from the stack with no layer, so the calculation doesn't show which way it moves a threshold.", "threshold_shift_of_all_cells_V": {"mean": -0.121, "standard_error": 0.066, "cells": 128, "mean_from_the_stack_with_no_layer": 0.144}, "r2SCAN": {"vacuum_step_hafnia_less_silica_eV": -3.51, "slab_gap_eV": 1.676, "highest_filled_state_shares": {"O": 0.93, "Si": 0.07, "Hf": 0.0, "Zr": 0.0, "In": 0.0}, "lowest_empty_state_shares": {"O": 0.54, "Si": 0.01, "Hf": 0.09, "Zr": 0.03, "In": 0.33}, "threshold_shift_V": 2.159, "largest_force_left_eV_per_angstrom": 0.094, "dopants": {"In": {"effective_coordination_number": 3.83, "oxygen_bond_angstrom": 2.054, "share_of_its_oxygens_on_Si": 0.42, "share_of_its_oxygens_on_Hf": 0.33}, "Zr": {"effective_coordination_number": 4.73, "oxygen_bond_angstrom": 2.04, "share_of_its_oxygens_on_Si": 0.21, "share_of_its_oxygens_on_Hf": 0.63}}, "Si_O_Si_bridges": 42, "oxygens_on_one_Si": 11, "O_O_bonds": 0}, "structure_from_the_learned_potentials": {"cell_angstrom": [10.5, 10.5, 29.0], "elements": "O O O O Si O O Si O Si O Si O O O O O Si Si O O Si Si Si O Si O O O Si O O O Si Si O O O Si O Si O O Si O Si O O Si O O O O O Si O O O O O O Si O Si Si O O O Si O O Si O O Hf O O O O O Hf O Hf Hf O O O Hf Hf O Hf Hf O O Hf Hf O O O O O O O O O Hf O O Hf Hf O O O O O O O Hf O O O Hf Hf Hf O Hf Hf O O O Hf O O O Hf O O O Hf O Hf O Hf O Zr O Zr O O O O O O O Zr O O O O O In Zr In O In In", "tags": "1110101011001110101010100111111101010000011100000000000110011100111100011122121222121121222221111111221212212122121121211121112222122112211121221111111111111111111111", "positions_angstrom": [[9.71, 4.285, 7.877], [7.808, 8.501, 9.552], [1.1, 0.556, 12.077], [5.884, 2.443, 5.529], [0.109, 3.671, 8.937], [0.564, 1.267, 5.444], [4.175, 0.078, 12.076], [8.22, 1.629, 8.329], [8.521, 6.133, 9.683], [4.832, 4.993, 10.067], [4.979, 0.571, 7.295], [3.121, 4.092, 7.712], [6.658, 9.722, 11.676], [0.888, 9.519, 9.894], [0.84, 4.445, 10.128], [8.508, 2.124, 5.29], [0.744, 8.489, 12.438], [9.2, 8.319, 5.907], [1.538, 8.268, 9.076], [8.0, 7.351, 5.301], [5.6, 1.139, 9.7], [5.835, 0.018, 8.548], [7.944, 8.941, 11.113], [1.862, 1.843, 8.807], [3.276, 1.653, 5.661], [4.486, 7.739, 9.08], [8.023, 2.126, 9.874], [3.477, 4.84, 9.117], [10.046, 5.906, 11.808], [0.822, 5.892, 10.833], [5.91, 3.844, 9.752], [0.771, 6.962, 9.635], [7.012, 6.582, 7.578], [8.502, 6.113, 11.327], [3.934, 6.487, 6.199], [3.054, 8.188, 9.658], [9.583, 1.3, 7.526], [5.411, 6.386, 5.505], [4.66, 1.943, 6.479], [0.157, 7.94, 5.257], [6.974, 6.236, 5.976], [2.132, 6.003, 11.758], [2.887, 1.809, 10.016], [6.435, 2.386, 10.324], [1.915, 0.639, 7.715], [9.534, 1.0, 5.923], [1.792, 3.168, 7.844], [2.84, 7.321, 5.34], [8.152, 7.243, 8.538], [7.395, 0.229, 8.141], [2.162, 9.77, 5.454], [4.149, 7.168, 7.641], [7.429, 4.682, 5.658], [3.195, 5.057, 6.424], [1.643, 8.293, 5.837], [2.579, 3.444, 12.648], [5.263, 6.567, 9.889], [9.048, 9.944, 5.655], [7.467, 2.858, 7.571], [8.097, 7.562, 11.947], [4.481, 4.868, 11.637], [5.482, 9.932, 12.777], [4.41, 3.12, 7.568], [1.981, 0.748, 6.07], [3.111, 4.936, 12.475], [0.369, 2.129, 9.427], [5.381, 9.055, 8.941], [3.418, 5.717, 13.911], [7.337, 3.072, 5.963], [9.196, 7.953, 7.51], [1.437, 8.235, 7.434], [0.372, 9.74, 11.444], [5.09, 8.477, 13.404], [9.254, 3.323, 18.06], [2.195, 0.485, 23.315], [0.442, 6.883, 23.739], [7.285, 0.574, 19.523], [2.198, 9.731, 21.731], [9.238, 0.804, 17.905], [5.696, 9.739, 21.727], [9.194, 0.486, 23.313], [5.695, 7.212, 21.928], [9.211, 9.955, 19.569], [5.695, 0.488, 23.311], [5.852, 5.97, 18.013], [9.014, 6.078, 18.009], [5.695, 1.962, 21.921], [5.304, 1.738, 15.235], [7.446, 8.325, 22.211], [7.446, 4.443, 23.684], [5.695, 5.738, 23.316], [0.447, 3.071, 22.213], [3.946, 4.442, 23.687], [0.382, 3.348, 20.085], [5.646, 9.872, 19.684], [0.439, 1.98, 18.288], [5.75, 8.593, 18.106], [4.287, 0.683, 16.704], [0.653, 5.82, 19.256], [7.131, 1.575, 16.384], [0.445, 4.441, 23.684], [9.196, 7.207, 21.918], [6.243, 2.318, 11.904], [7.448, 6.885, 23.738], [7.463, 8.592, 20.114], [7.446, 3.075, 22.21], [2.195, 7.204, 21.925], [9.054, 8.617, 18.063], [3.944, 8.323, 22.215], [7.591, 2.124, 18.275], [7.446, 9.693, 23.686], [0.444, 9.69, 23.681], [4.075, 0.578, 19.546], [2.195, 1.954, 21.923], [2.117, 0.7, 17.953], [3.953, 8.552, 20.06], [3.943, 6.884, 23.743], [5.723, 4.611, 19.586], [9.196, 1.957, 21.923], [0.449, 0.605, 19.794], [3.94, 3.343, 20.061], [2.154, 4.578, 19.691], [3.945, 3.074, 22.213], [4.11, 7.361, 18.164], [7.522, 3.369, 20.028], [2.176, 9.813, 19.549], [2.195, 5.734, 23.316], [5.695, 4.49, 21.729], [3.945, 1.634, 23.739], [3.947, 9.692, 23.688], [2.396, 0.578, 15.776], [7.444, 1.636, 23.736], [9.193, 9.734, 21.728], [2.242, 8.304, 18.112], [3.826, 2.168, 18.182], [9.196, 4.484, 21.727], [0.445, 1.632, 23.742], [2.086, 3.291, 18.17], [9.235, 4.716, 19.563], [5.996, 0.397, 14.001], [9.195, 5.737, 23.31], [0.4, 8.611, 19.967], [0.446, 8.32, 22.21], [2.198, 4.483, 21.732], [0.208, 7.398, 17.922], [3.958, 3.142, 16.37], [7.434, 7.23, 18.542], [8.801, 2.451, 14.176], [0.592, 1.56, 16.126], [3.753, 5.792, 19.36], [9.356, 9.904, 14.824], [7.575, 4.996, 11.939], [3.367, 1.407, 14.308], [5.882, 3.636, 14.632], [9.096, 1.145, 15.515], [7.445, 5.841, 19.997], [2.164, 9.25, 15.04], [3.983, 6.804, 16.228], [9.252, 9.883, 11.357], [5.736, 3.027, 18.284], [3.534, 7.805, 14.401], [2.827, 1.504, 12.043], [7.387, 3.432, 13.136], [0.353, 7.263, 16.015], [0.19, 8.474, 14.375], [4.49, 4.894, 15.518]]}, "structure_after_r2SCAN": {"cell_angstrom": [10.5, 10.5, 29.0], "elements": "O O O O Si O O Si O Si O Si O O O O O Si Si O O Si Si Si O Si O O O Si O O O Si Si O O O Si O Si O O Si O Si O O Si O O O O O Si O O O O O O Si O Si Si O O O Si O O Si O O Hf O O O O O Hf O Hf Hf O O O Hf Hf O Hf Hf O O Hf Hf O O O O O O O O O Hf O O Hf Hf O O O O O O O Hf O O O Hf Hf Hf O Hf Hf O O O Hf O O O Hf O O O Hf O Hf O Hf O Zr O Zr O O O O O O O Zr O O O O O In Zr In O In In", "tags": "1110101011001110101010100111111101010000011100000000000110011100111100011122121222121121222221111111221212212122121121211121112222122112211121221111111111111111111111", "positions_angstrom": [[9.716, 4.28, 7.841], [7.792, 8.496, 9.543], [1.06, 0.562, 12.043], [5.884, 2.443, 5.529], [0.15, 3.681, 8.873], [0.564, 1.267, 5.444], [4.112, -0.019, 11.999], [8.22, 1.629, 8.329], [8.496, 6.141, 9.713], [4.828, 4.996, 10.05], [4.979, 0.571, 7.295], [3.121, 4.092, 7.712], [6.622, 9.674, 11.627], [0.883, 9.595, 9.818], [0.865, 4.504, 10.044], [8.508, 2.124, 5.29], [0.702, 8.476, 12.271], [9.2, 8.319, 5.907], [1.522, 8.301, 9.058], [8.0, 7.351, 5.301], [5.586, 1.139, 9.698], [5.835, 0.018, 8.548], [7.954, 8.972, 11.078], [1.862, 1.843, 8.807], [3.276, 1.653, 5.661], [4.465, 7.747, 9.078], [8.008, 2.126, 9.879], [3.473, 4.84, 9.113], [10.043, 5.849, 11.812], [0.796, 5.917, 10.794], [5.93, 3.869, 9.741], [0.699, 7.044, 9.659], [7.012, 6.582, 7.578], [8.505, 6.15, 11.351], [3.934, 6.487, 6.199], [3.029, 8.188, 9.662], [9.583, 1.3, 7.526], [5.411, 6.386, 5.505], [4.66, 1.943, 6.479], [0.157, 7.94, 5.257], [6.974, 6.236, 5.976], [2.122, 6.014, 11.711], [2.923, 1.816, 9.978], [6.418, 2.392, 10.297], [1.915, 0.639, 7.715], [9.534, 1.0, 5.923], [1.792, 3.168, 7.844], [2.84, 7.321, 5.34], [8.152, 7.243, 8.538], [7.395, 0.229, 8.141], [2.162, 9.77, 5.454], [4.149, 7.168, 7.641], [7.429, 4.682, 5.658], [3.195, 5.057, 6.424], [1.643, 8.293, 5.837], [2.486, 3.398, 12.563], [5.231, 6.579, 9.913], [9.048, 9.944, 5.655], [7.467, 2.858, 7.571], [8.232, 7.639, 11.968], [4.448, 4.806, 11.609], [5.416, 9.833, 12.692], [4.41, 3.12, 7.568], [1.981, 0.748, 6.07], [3.048, 4.873, 12.388], [0.385, 2.155, 9.443], [5.365, 9.061, 8.95], [3.336, 5.612, 13.841], [7.337, 3.072, 5.963], [9.196, 7.953, 7.51], [1.437, 8.235, 7.434], [0.334, 9.779, 11.349], [5.034, 8.381, 13.334], [9.085, 3.137, 17.878], [2.01, 0.299, 23.126], [0.257, 6.698, 23.55], [7.109, 0.37, 19.358], [2.013, 9.546, 21.542], [9.062, 0.61, 17.746], [5.51, 9.553, 21.539], [9.009, 0.3, 23.124], [5.51, 7.026, 21.739], [9.03, 9.75, 19.377], [5.51, 0.303, 23.123], [5.666, 5.754, 17.796], [8.834, 5.887, 17.82], [5.51, 1.776, 21.733], [5.176, 1.658, 15.082], [7.261, 8.14, 22.022], [7.26, 4.257, 23.496], [5.51, 5.552, 23.127], [0.261, 2.885, 22.024], [3.761, 4.257, 23.499], [0.202, 3.16, 19.913], [5.466, 9.687, 19.497], [0.269, 1.774, 18.087], [5.565, 8.4, 17.94], [4.123, 0.572, 16.521], [0.481, 5.616, 19.034], [6.975, 1.426, 16.248], [0.26, 4.255, 23.496], [9.01, 7.021, 21.73], [6.184, 2.326, 11.878], [7.263, 6.7, 23.549], [7.286, 8.384, 19.929], [7.261, 2.89, 22.022], [2.01, 7.018, 21.736], [8.872, 8.427, 17.871], [3.759, 8.138, 22.026], [7.431, 1.932, 18.119], [7.26, 9.508, 23.497], [0.258, 9.505, 23.493], [3.896, 0.379, 19.359], [2.01, 1.768, 21.735], [1.947, 0.501, 17.763], [3.775, 8.362, 19.888], [3.758, 6.698, 23.554], [5.533, 4.423, 19.393], [9.011, 1.771, 21.735], [0.278, 0.404, 19.61], [3.745, 3.154, 19.89], [1.969, 4.382, 19.501], [3.759, 2.889, 22.024], [3.919, 7.188, 17.994], [7.363, 3.185, 19.862], [1.997, 9.63, 19.355], [2.01, 5.549, 23.128], [5.509, 4.304, 21.541], [3.759, 1.448, 23.55], [3.761, 9.507, 23.499], [2.231, 0.429, 15.577], [7.259, 1.45, 23.548], [9.008, 9.549, 21.539], [2.052, 8.12, 17.945], [3.648, 2.003, 17.987], [9.011, 4.298, 21.538], [0.26, 1.447, 23.554], [1.892, 3.095, 17.99], [9.063, 4.529, 19.361], [5.92, 0.3, 13.92], [9.01, 5.551, 23.122], [0.21, 8.412, 19.793], [0.261, 8.135, 22.021], [2.012, 4.297, 21.543], [0.025, 7.206, 17.705], [3.834, 3.074, 16.271], [7.25, 7.038, 18.329], [8.694, 2.347, 14.059], [0.414, 1.371, 15.965], [3.577, 5.589, 19.168], [9.197, 9.732, 14.66], [7.512, 5.148, 12.064], [3.252, 1.331, 14.189], [5.818, 3.561, 14.58], [8.913, 0.978, 15.339], [7.25, 5.652, 19.789], [1.999, 9.115, 14.857], [3.837, 6.758, 16.066], [9.22, 9.971, 11.276], [5.572, 2.814, 18.165], [3.383, 7.703, 14.173], [2.801, 1.463, 11.964], [7.335, 3.458, 13.071], [0.161, 7.104, 15.808], [-0.01, 8.285, 14.136], [4.43, 4.832, 15.434]]}, "run_times": ["melt and quench of 2 cells with the learned potential PET-MAD, 64 runs (166 atoms): 2,356 to 4,833 s each on 4 vCPUs (AMD EPYC, Intel Xeon).", "r²SCAN relaxation, 128 runs (166 atoms): 92 to 1,070 s each on 16 vCPUs (AMD EPYC, Intel Xeon).", "HSE06 single point, 4 runs (166 atoms): 469 to 972 s each on 16 vCPUs (AMD EPYC, Intel Xeon)."]}